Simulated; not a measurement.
{"title": "Selective deposition: HfCp(NMe₂)₃ [(cyclopentadienyl)tris(dimethylamido)hafnium] on a layer of the inhibitor Et₂S [diethyl sulfide] on bare Ru(0001)", "layer": {"each_molecule_binds_by": "Et₂S → C₂H₅S* + C₂H₅*", "molecules_in_the_full_cell": 4, "molecules_per_nm2": 2.5, "note": "The layer is taken as given here, whether or not it would form and last at a process's temperature."}, "notation": "A star marks what is bound to the surface, and an inhibitor's group is written as its formula in square brackets.", "series": [{"series": "Selective deposition: HfCp(NMe₂)₃ [(cyclopentadienyl)tris(dimethylamido)hafnium] on a layer of Et₂S [diethyl sulfide] on each surface", "what_changes": "the surface"}, {"series": "Selective deposition: each precursor on a layer of Et₂S [diethyl sulfide] on bare Ru(0001)", "what_changes": "the precursor"}, {"series": "Selective deposition: HfCp(NMe₂)₃ [(cyclopentadienyl)tris(dimethylamido)hafnium] on a layer of each inhibitor on bare Ru(0001)", "what_changes": "the inhibitor"}], "method": {"slab": "The slab was cut from the bulk crystal, with 4 atomic layers. The lowest 2 are held at the bulk's places. Its pattern was then repeated in a wider cell. Learned potentials proposed the layer's packing. For this record DFT relaxed all but the 50 held atoms of the slab's 160 (Ru₁₀₀C₁₆H₄₀S₄), in a periodic cell of 13.49 by 13.49 Å at 120° (1.57 nm²) that is 30 Å high. Those atoms and that height are the full layer's.", "dft": "Plane-wave PAW DFT, with a cutoff of 510 eV (around which the plane waves fade out), a 2×2 mesh of k-points shifted from Γ by 0.5 and 0.5 of a step, Gaussian smearing of 0.2 eV and a dipole correction. Each gas is one molecule in a box, at the same cutoff. Structures were converged on r²SCAN+rVV10's own forces, to 0.05 eV/Å, or at worst 0.1, unless a doubt says otherwise, by our optimiser, in which a learned potential only chooses the next point. Each energy is then a single point with a search for lower electronic states, magnetic ones included. The values in optB88-vdW and rev-vdW-DF2 are such single points on r²SCAN+rVV10's structures, and not those methods' own minima or saddles.", "search": "The structures were proposed by the potential PET-MAD (PET-MAD-S 1.6, learned from r²SCAN without spin), with D3(BJ) added. For binding, the whole precursor was dropped on the layer from up to 30 starts, and the lowest were briefly annealed with the layer. A reaction's own start counts as bound too, unless the potential's way in to it has a hump that would hinder it. A lower start behind such a hump is noted, or listed as a reaction if it binds by over 1.8 eV. Each search's energies count from the lowest, in DFT, of a few forms of the layer alone, among them any lower one that it had itself made. These reactions were searched, unless a note says otherwise: the sort that is fastest on the clean face and up to two others, at the roomiest places that the layer leaves, and the likeliest of a few sorts of attack on the inhibitor. For each, the precursor was lowered into the layer from up to 30 starts, held with its bonds half made, and annealed. The lowest structures were climbed to saddles, or scanned along those bonds. Where the top was low, the precursor was also drawn back out by stages, to look for a higher point on its way in. DFT then converged the best path's top and its products, but didn't follow the path between them. A saddle has a negative curvature in DFT along the reacting bonds, and may have soft unstable motions besides. Where none was reached, the top is a structure that springs held, without the springs' energy, which can lie above or below the true saddle. Where the way in has a top too, the values are for the one whose free energy at 500 K is estimated to be higher, and each rate takes whichever is higher by its own method and temperature. A second learned potential also annealed some of the best structures, and its structure is used where DFT found that clearly lower. A lower pose or path, or another reaction altogether, may exist.", "states": "All of these are r²SCAN+rVV10's, unless a key names another method. An atom's number is its place in the cell, and a bonded neighbour is any atom within about 1.3 times the sum of the covalent radii, which at a saddle can be a mere contact. Energies count from the surface before the step, with any arriving gas far away. The dipole is the whole cell's, and is positive where its positive end is on top. The room above a site is the mean distance to the inhibitors' nearest heavy atom from points 1.5, 3 and 4.5 Å above it, each counted up to 6 Å. Positions are those of the precursor and the atoms that hold it, with the vacuum along +z.", "rates": "Rates are by transition-state theory, from each named method's energies on r²SCAN+rVV10's structures, with a value for each temperature. The spread is the range of the methods' logarithms. rev-vdW-DF2 and optB88-vdW are close kin, so their agreement shows little. Gases are ideal, with their translation, rigid rotation, symmetry number and spin. Estimated vibrations come from a rule of ours, which turns a gas's rigid motions into soft vibrations and is fitted to calculated ones, so their prefactors are only typical ones. On 919 calculated states, most of them outside that fit, it misses the free energy's thermal part by 12% on average (about 13-fold in a rate at 280 °C), and by far more with bulky ligands, so it's shifted to match a like calculated state where there is one. For a bulky precursor that is bonded or reacting on an insulator's layer, that shift instead comes from fits of ours to how tightly its structure is held, made on about 4,000 calculated states. With each face left out in turn, they miss those states' thermal part by 5% on average (about threefold in a rate at 250 °C). They're less sure in the most crowded states, and at a top that is no saddle. On a conductor's layer the same fits are used, and are less sure, since they were made on insulators. They're corrected there by half of their mean miss on the clean face, for that precursor or else for others. Every site is taken to cover 0.2 nm², to match the calculated one, to ignore its neighbours and to trap each molecule that strikes it while it's empty. Desorption follows from that by detailed balance. “At once” marks a constant over kT/h, about 10¹³ s⁻¹, where this theory fails and no spread is given. A reaction's rate is how fast an unreacted site is converted for good, if that were its only reaction. A product can fall back until its by-product leaves, or until a further step uses it up, which is assumed to take a second. Only the time that a site spends unreacted is counted, so a rate can exceed that step's. An H atom that splits off an arriving molecule on a metal is assumed not to return. The rate includes the wait for a molecule, so it can't exceed the collisions, and methods that all reach that limit may still differ on the barrier. Tunnelling, other conformers and a weakly bound molecule's free gliding are left out, so the spread isn't the whole error. These are single steps on an ideal face, and not rates of growth."}, "known_errors": ["This method's transition states missed our check against measurements: r²SCAN+rVV10 put 18 of 19, mostly of small molecules on silicon and metals, lower against the gas than experiments do, and was off by 0.38 eV on average (76% of their mean size, or 3.7 decades in a rate at 250 °C), and rev-vdW-DF2 by 0.30 eV (59%). A second check judged r²SCAN+rVV10's mean errors by pass marks that we fixed beforehand. Its measurements are mostly of small molecules, and its desorptions mostly of weakly bound ones, near 200 K. The 55 free-energy barriers to desorption from metals were 22% off, mostly too high, which passes, but is no better than guessing one value for all (rev-vdW-DF2 was 30% off, mostly too low, and misses). Without Au and Ag r²SCAN+rVV10's error is 32%, which would miss. The 31 on bare oxides and graphite were 18% off, which passes (rev-vdW-DF2 was 29% off, and misses). The 20 prefactors of desorption were 1.5 decades off, mostly too high, which only just passes, but is no better than guessing one value for all. The 16 free-energy barriers to a first reaction on metals were 26% off, mostly too low, which misses (rev-vdW-DF2 was 26% off, mostly too low, and misses). The 14 free-energy barriers to a layer's decomposition on metals were 51% off, mostly too high, which misses, and is no better than guessing one value for all (rev-vdW-DF2 was 50% off, and misses). The worst was four times too high, in a perfect layer that left its fragments no free site, and 3 more layers gave no value. The 10 chances that a precursor reacts at a collision were 4.2 decades off, too high in 8, which misses, and is no better than guessing one value for all (rev-vdW-DF2 was 4.0 decades off, too high in 8, and misses). About half of those references are our estimates from the dose that saturates a face, whereas the calculation is for its best site. The 12 chances that H₂ or CH₄ reacts at a collision with a metal were 1.6 decades off, too high in 12, which passes (rev-vdW-DF2 was 1.0 decades off, too high in 10, and passes). The 43 full layers' densities were 27% off, which misses. On metals the outcome was right for 42 of 43 molecules that react on heating, and 18 of 27 that leave whole, which misses. Another 5 of its slowest cases hadn't ended. No rate was checked for a precursor of Mo, Ru or Hf, on a native oxide, or for any precursor on a layer.", "The layer is one packing in a small periodic cell, on an ideal slab, and a missing molecule repeats in every cell. A real layer has a range of gaps, and boundaries and dirt, and can spread aside to make room. A co-reactant can also change it, as by hydrolysing a silane's remaining ligands. So these numbers don't say whether a real film grows. No barrier in a layer has been checked against a measurement.", "Forty cases on layers were searched again, from another seed and with twice the effort. In r²SCAN+rVV10, 76 bound states moved by 0.06 eV on average (5% of the binding), and three were lower by 0.2 to 0.9 eV. 126 reactions' tops moved by 0.15 eV (13% of their mean distance from the gas's level): 12 were lower by 0.2 to 1.3 eV, and 14 higher by 0.2 to 1.0. So the fastest rate at 250 °C moved over a hundredfold on 17 of 75 faces. Both searches share their potentials and their rules for sites, and can miss the same path.", "Outside the rates, energies are electronic ones, extrapolated to no smearing, with no zero-point, thermal or entropy terms and no spin–orbit coupling. They hold for this slab and coverage, and the slab's size wasn't varied for this case.", "These are calculated steps on ideal slabs, and no forecast of whether or where a film grows, even where the methods agree. A rule that we built on such steps called 22 of 50 published cases of selective deposition rightly (44%), where always saying “no selectivity” gets 25."], "on_the_full_layer": {"the_layer_alone": {"room_above_the_roomiest_site_Å": 2.8, "work_function_eV": 2.96, "dipole_e_Å": 1.89}, "binding": {"value": {"quantity": "adsorption energy of the whole precursor, which is negative where it binds", "eV": {"r²SCAN+rVV10": -0.9, "optB88-vdW": -1.1, "rev-vdW-DF2": -0.77}, "agreement": "The slab's 3 methods with dispersion agree on the sign, and span 0.33 eV, or 37% of r²SCAN+rVV10's value."}, "held_by": "no bond or hydrogen bond, going by distances", "shortest_distances_Å": {"its Hf to an inhibitor's H": 3.16}, "height_of_its_Hf_above_the_undisturbed_layer's_highest_heavy_atom_Å": 2.7, "bader_charge_of_the_bound_molecule_e": 0.01}, "reactions": [{"sort": "scission of one of its C–H bonds", "equation": "HfCp(NMe₂)₃ → C₁₁H₂₂HfN₃* + H*, by C–H scission", "outcome": "DFT converged a saddle.", "doubts": ["Some of these results are doubtful; see the notes after them."], "values": [{"quantity": "energy of the saddle, from the layer and the gas apart", "eV": {"r²SCAN+rVV10": 0.29, "optB88-vdW": 0.16, "rev-vdW-DF2": 0.56}, "agreement": "The slab's 3 methods with dispersion agree on the sign, and span 0.40 eV, or 138% of r²SCAN+rVV10's value."}, {"quantity": "barrier, from the bound precursor to the saddle", "eV": {"r²SCAN+rVV10": 1.19, "optB88-vdW": 1.26, "rev-vdW-DF2": 1.33}, "agreement": "The slab's 3 methods with dispersion span 0.14 eV, or 12% of r²SCAN+rVV10's value."}, {"quantity": "that top less the same reaction's on the clean face, each from its own reactants apart, in its own cell and at its own best site, which needn't be the same one", "eV": {"r²SCAN+rVV10": 3.35, "optB88-vdW": 2.33, "rev-vdW-DF2": 2.89}, "agreement": "The slab's 3 methods with dispersion agree on the sign, and span 1.02 eV, or 30% of r²SCAN+rVV10's value."}, {"quantity": "reaction energy with all the products on the surface, from the layer and the gas apart", "eV": {"r²SCAN+rVV10": 0.07, "optB88-vdW": -0.07, "rev-vdW-DF2": 0.36}, "agreement": "The slab's 3 methods with dispersion disagree on the sign, and span 0.43 eV, about a value near zero."}], "states": [{"state": "the reaction's top", "energy_eV": 0.29, "lengths_Å": {"C181–H186": 1.64, "H186–Ru81": 1.73, "C181–Ru81": 2.43}, "height_of_its_Hf_above_the_undisturbed_layer's_highest_heavy_atom_Å": 1.1, "bonded_neighbours_Å": {"Ru81": "H186 1.73, C181 2.43, 9 Ru at 2.60 to 2.76", "C181": "H185 1.09, H184 1.09, N182 1.41, Ru81 2.43", "H186": "Ru81 1.73"}, "bader_charges_e": {"Ru81": 0.09, "C181": 0.28, "H186": -0.1}, "work_function_eV": 2.85, "dipole_e_Å": 1.98}, {"state": "the products on the surface", "energy_eV": 0.07, "lengths_Å": {"C181–H186": 2.34, "H186–Ru81": 1.81, "C181–Ru81": 2.28}, "height_of_its_Hf_above_the_undisturbed_layer's_highest_heavy_atom_Å": 1.0, "bonded_neighbours_Å": {"Ru81": "H186 1.81, C181 2.28, 9 Ru at 2.64 to 2.80", "C181": "H185 1.09, H184 1.10, N182 1.43, Ru81 2.28", "H186": "Ru81 1.81, Ru77 1.84, Ru82 1.86"}, "bader_charges_e": {"Ru81": 0.18, "C181": 0.23, "H186": -0.25}, "work_function_eV": 3.03, "dipole_e_Å": 1.82}], "positions_Å": {"the reaction's top": "Ru81 10.74 3.13 12.38; Hf161 9.50 3.50 17.67; C162 7.59 4.39 19.11; C163 7.15 4.47 17.76; C164 6.99 3.15 17.28; C165 7.35 2.26 18.31; C166 7.71 3.03 19.45; H167 7.80 5.23 19.75; H168 6.95 5.37 17.20; H169 6.66 2.88 16.29; H170 7.33 1.18 18.26; H171 8.04 2.63 20.40; C172 11.19 6.16 18.14; N173 10.61 4.93 18.62; C174 10.68 4.86 20.06; H175 10.65 7.04 18.52; H176 12.24 6.26 18.48; H177 11.20 6.21 17.06; H178 11.73 4.89 20.41; H179 10.16 5.70 20.54; H180 10.25 3.93 20.44; C181 10.70 3.03 14.80; N182 9.91 3.83 15.66; C183 9.71 5.17 15.20; H184 11.67 3.47 14.56; H185 10.80 2.01 15.17; H186 9.73 2.46 13.62; H187 9.05 5.17 14.28; H188 9.16 5.76 15.93; H189 10.65 5.68 14.94; C190 10.16 0.46 18.04; N191 10.59 1.84 18.14; C192 11.84 1.90 18.90; H193 9.30 0.36 17.39; H194 10.96 -0.17 17.62; H195 9.91 0.03 19.02; H196 12.59 1.24 18.45; H197 11.70 1.57 19.94; H198 12.23 2.91 18.91"}, "notes_on_the_results": {"doubts": ["Its saddle wasn't followed down to the reactants and the products.", "The search moved inhibitors by up to 1.9 Å across the face, and the energies include that. No barrier to those moves was calculated, so the layer may block more than this shows."]}}, {"sort": "scission of its Hf–NMe₂ bond", "equation": "HfCp(NMe₂)₃ → Hf(C₅H₅)(NMe₂)₂* + NMe₂*"}, {"sort": "an attack at the S that anchors the inhibitor, with a ligand going to the face's Ru", "equation": "[C₂H₅S]* + HfCp(NMe₂)₃ → NMe₂* + [C₂H₅S]Hf(C₅H₅)(NMe₂)₂"}], "rates": {"celsius": [150, 250, 350], "gas_pressure_Pa": 10, "log10_collisions_with_a_site_per_second": [4.1, 4.1, 4.0], "the_whole_molecule": {"vibrations": "estimated", "entropy_of_adsorption_J_per_mol_K_at_250_C_and_1_bar": -215, "desorption": {"log10_prefactor_per_second_at_250_C": 19.1, "arrhenius_activation_energy_eV_at_250_C": {"r²SCAN+rVV10": 0.78, "rev-vdW-DF2": 0.66, "optB88-vdW": 0.99}, "log10_rate_constant_per_second": {"r²SCAN+rVV10": [9.7, 11.5, 12.7], "rev-vdW-DF2": [11.2, 12.7, "at once"], "optB88-vdW": [7.3, 9.6, 11.1], "spread": [3.9, 3.1, null]}}, "log10_share_of_sites_taken_if_it_did_not_react": {"r²SCAN+rVV10": [-5.6, -7.5, -8.7], "rev-vdW-DF2": [-7.1, -8.7, -9.7], "optB88-vdW": [-3.2, -5.5, -7.1], "spread": [3.9, 3.2, 2.6]}}, "reactions": [{"equation": "HfCp(NMe₂)₃ → C₁₁H₂₂HfN₃* + H*, by C–H scission", "note": "By r²SCAN+rVV10 at 150 °C its H could return within a second, so its rate holds only if that H is carried off.", "vibrations": "estimated", "over_its_transition_state_from_the_bound_molecule": {"log10_prefactor_per_second_at_250_C": 11.1, "arrhenius_activation_energy_eV_at_250_C": {"r²SCAN+rVV10": 0.98, "rev-vdW-DF2": 1.12, "optB88-vdW": 1.05}, "log10_rate_constant_per_second": {"r²SCAN+rVV10": [-0.6, 1.6, 3.1], "rev-vdW-DF2": [-2.3, 0.3, 2.0], "optB88-vdW": [-1.4, 0.9, 2.6], "spread": [1.7, 1.3, 1.1]}}, "log10_reverse_rate_constant_per_second": {"r²SCAN+rVV10": [9.9, 10.5, 10.9], "rev-vdW-DF2": [10.2, 10.7, 11.1], "optB88-vdW": [9.9, 10.5, 10.9], "spread": [0.3, 0.2, 0.2]}, "log10_chance_that_a_colliding_molecule_reacts_before_it_leaves": {"r²SCAN+rVV10": [-10.3, -9.9, -9.6], "rev-vdW-DF2": [-13.5, -12.5, -11.7], "optB88-vdW": [-8.8, -8.7, -8.5], "spread": [4.7, 3.8, 3.2]}, "log10_rate_per_site_per_second_if_it_were_the_only_reaction": {"r²SCAN+rVV10": [-6.2, -5.9, -5.6], "rev-vdW-DF2": [-9.4, -8.4, -7.7], "optB88-vdW": [-4.7, -4.6, -4.5], "spread": [4.7, 3.8, 3.2]}}, {"equation": "HfCp(NMe₂)₃ → Hf(C₅H₅)(NMe₂)₂* + NMe₂*"}, {"equation": "[C₂H₅S]* + HfCp(NMe₂)₃ → NMe₂* + [C₂H₅S]Hf(C₅H₅)(NMe₂)₂, where the inhibitor's group is in square brackets", "vibrations": "estimated", "over_its_transition_state_from_the_bound_molecule": {"log10_prefactor_per_second_at_250_C": 9.7, "log10_rate_constant_per_second": {"r²SCAN+rVV10": [-24.8, -18.2, -13.7], "rev-vdW-DF2": [-26.1, -19.2, -14.6], "optB88-vdW": [-24.5, -18.0, -13.5], "spread": [1.6, 1.2, 1.1]}}, "log10_rate_per_site_per_second_if_it_were_the_only_reaction": {"r²SCAN+rVV10": [-30.4, -25.7, -22.5], "rev-vdW-DF2": [-33.2, -27.9, -24.3], "optB88-vdW": [-27.7, -23.5, -20.6], "spread": [5.5, 4.4, 3.7]}}]}}, "on_the_layer_with_one_molecule_missing": {"the_layer_alone": {"room_above_the_roomiest_site_Å": 4.0, "work_function_eV": 3.26, "dipole_e_Å": 1.64}, "binding": {"value": {"quantity": "adsorption energy of the whole precursor, which is negative where it binds", "eV": {"r²SCAN+rVV10": -1.78, "optB88-vdW": -1.64, "rev-vdW-DF2": -1.47}, "agreement": "The slab's 3 methods with dispersion agree on the sign, and span 0.31 eV, or 17% of r²SCAN+rVV10's value."}, "held_by": "bonding of its C to the face's Ru", "shortest_distances_Å": {"its C to the face's Ru": 2.19}, "height_of_its_Hf_above_the_undisturbed_layer's_highest_heavy_atom_Å": 0.3, "bader_charge_of_the_bound_molecule_e": -0.25}, "reactions": [{"sort": "scission of one of its C–H bonds", "equation": "HfCp(NMe₂)₃ → C₁₁H₂₂HfN₃* + H*, by C–H scission", "outcome": "DFT converged a saddle, which in the learned potential leads from the whole precursor to the products. On the way in between the inhibitors, the potential found no hump that lay above both its own top of the reaction and a level 1.1 eV under the gas.", "values": [{"quantity": "energy of the saddle, from the layer and the gas apart", "eV": {"r²SCAN+rVV10": -1.15, "optB88-vdW": -0.86, "rev-vdW-DF2": -0.72}, "agreement": "The slab's 3 methods with dispersion agree on the sign, and span 0.43 eV, or 37% of r²SCAN+rVV10's value."}, {"quantity": "barrier, from the bound precursor to the saddle", "eV": {"r²SCAN+rVV10": 0.63, "optB88-vdW": 0.78, "rev-vdW-DF2": 0.76}, "agreement": "The slab's 3 methods with dispersion span 0.15 eV, or 24% of r²SCAN+rVV10's value."}, {"quantity": "that top less the same reaction's on the clean face, each from its own reactants apart, in its own cell and at its own best site, which needn't be the same one", "eV": {"r²SCAN+rVV10": 1.9, "optB88-vdW": 1.31, "rev-vdW-DF2": 1.61}, "agreement": "The slab's 3 methods with dispersion agree on the sign, and span 0.59 eV, or 31% of r²SCAN+rVV10's value."}, {"quantity": "reaction energy with all the products on the surface, from the layer and the gas apart", "eV": {"r²SCAN+rVV10": -1.93, "optB88-vdW": -1.57, "rev-vdW-DF2": -1.43}, "agreement": "The slab's 3 methods with dispersion agree on the sign, and span 0.50 eV, or 26% of r²SCAN+rVV10's value."}], "states": [{"state": "the reaction's top", "energy_eV": -1.15, "lengths_Å": {"C147–H152": 1.47, "H152–Ru90": 1.67, "C147–Ru90": 2.09}, "height_of_its_Hf_above_the_undisturbed_layer's_highest_heavy_atom_Å": 0.2, "bonded_neighbours_Å": {"Ru90": "H152 1.67, C147 2.09, 9 Ru at 2.64 to 2.74", "C147": "C148 1.47, C151 1.47, Ru90 2.09, Ru94 2.46, Ru89 2.48, Hf146 2.63", "H152": "Ru90 1.67"}, "bader_charges_e": {"Ru90": 0.07, "C147": -0.32, "H152": -0.01}, "work_function_eV": 2.98, "dipole_e_Å": 1.87}, {"state": "the products on the surface", "energy_eV": -1.93, "lengths_Å": {"C147–H152": 2.62, "H152–Ru90": 1.79, "C147–Ru90": 2.08}, "height_of_its_Hf_above_the_undisturbed_layer's_highest_heavy_atom_Å": 0.0, "bonded_neighbours_Å": {"Ru90": "H152 1.79, C147 2.08, 9 Ru at 2.65 to 2.77", "C147": "C151 1.47, C148 1.47, Ru90 2.08, Ru89 2.37, Ru94 2.49, Hf146 2.52", "H152": "Ru90 1.79, Ru86 1.90, Ru95 1.90"}, "bader_charges_e": {"Ru90": 0.2, "C147": -0.41, "H152": -0.24}, "work_function_eV": 3.11, "dipole_e_Å": 1.76}], "positions_Å": {"the reaction's top": "Ru89 1.34 5.45 12.34; Ru90 -1.39 5.44 12.41; Ru94 -0.01 7.80 12.36; Hf146 -0.74 5.76 16.66; C147 -0.32 6.08 14.08; C148 -0.27 7.41 14.72; C149 0.88 7.47 15.58; C150 1.52 6.23 15.56; C151 0.80 5.35 14.70; H152 -1.68 5.54 14.06; H153 -1.09 8.12 14.70; H154 1.19 8.34 16.13; H155 2.42 5.97 16.09; H156 0.94 4.28 14.64; C157 -3.88 5.09 16.57; N158 -2.49 4.79 16.33; C159 -2.33 3.54 15.63; H160 -4.41 5.26 15.61; H161 -4.39 4.26 17.07; H162 -3.98 5.99 17.18; H163 -1.30 3.42 15.28; H164 -2.59 2.67 16.25; H165 -2.96 3.50 14.72; C166 -2.01 6.78 19.08; N167 -1.36 7.28 17.88; C168 -1.17 8.71 17.97; H169 -2.18 5.71 19.03; H170 -1.42 6.99 19.98; H171 -2.99 7.26 19.22; H172 -0.57 8.98 18.85; H173 -0.67 9.10 17.09; H174 -2.14 9.23 18.07; C175 1.38 4.85 18.67; N176 0.13 4.50 18.02; C177 -0.47 3.36 18.67; H178 2.16 4.09 18.51; H179 1.77 5.80 18.30; H180 1.25 4.96 19.76; H181 -1.41 3.08 18.20; H182 -0.68 3.57 19.74; H183 0.20 2.48 18.65"}}], "not_searched": ["No further reaction was searched, since in the learned potential the precursor reacts freely with the face itself."], "rates": {"celsius": [150, 250, 350], "gas_pressure_Pa": 10, "log10_collisions_with_a_site_per_second": [4.1, 4.1, 4.0], "the_whole_molecule": {"vibrations": "estimated", "entropy_of_adsorption_J_per_mol_K_at_250_C_and_1_bar": -251, "desorption": {"log10_prefactor_per_second_at_250_C": 21.0, "arrhenius_activation_energy_eV_at_250_C": {"r²SCAN+rVV10": 1.82, "rev-vdW-DF2": 1.52, "optB88-vdW": 1.68}, "log10_rate_constant_per_second": {"r²SCAN+rVV10": [-0.8, 3.4, 6.2], "rev-vdW-DF2": [2.9, 6.3, 8.7], "optB88-vdW": [0.9, 4.8, 7.3], "spread": [3.7, 2.9, 2.5]}}, "log10_share_of_sites_taken_if_it_did_not_react": {"r²SCAN+rVV10": [0.0, -0.1, -2.2], "rev-vdW-DF2": [0.0, -2.3, -4.6], "optB88-vdW": [0.0, -0.8, -3.3], "spread": [0.0, 2.2, 2.4]}}, "reactions": [{"equation": "HfCp(NMe₂)₃ → C₁₁H₂₂HfN₃* + H*, by C–H scission", "note": "By r²SCAN+rVV10 at 150 °C its H could return within a second, so its rate holds only if that H is carried off.", "vibrations": "estimated", "over_its_transition_state_from_the_bound_molecule": {"log10_prefactor_per_second_at_250_C": 13.5, "arrhenius_activation_energy_eV_at_250_C": {"r²SCAN+rVV10": 0.59, "rev-vdW-DF2": 0.71, "optB88-vdW": 0.74}, "log10_rate_constant_per_second": {"r²SCAN+rVV10": [6.5, 7.9, 8.8], "rev-vdW-DF2": [5.0, 6.7, 7.8], "optB88-vdW": [4.8, 6.4, 7.6], "spread": [1.7, 1.5, 1.2]}}, "log10_reverse_rate_constant_per_second": {"r²SCAN+rVV10": [3.7, 5.6, 6.9], "rev-vdW-DF2": [4.6, 6.3, 7.5], "optB88-vdW": [4.7, 6.4, 7.5], "spread": [1.0, 0.8, 0.6]}, "log10_chance_that_a_colliding_molecule_reacts_before_it_leaves": {"r²SCAN+rVV10": [0.0, 0.0, 0.0], "rev-vdW-DF2": [0.0, -0.2, -1.0], "optB88-vdW": [0.0, 0.0, -0.2], "spread": [0.0, 0.2, 1.0]}, "log10_rate_per_site_per_second": {"r²SCAN+rVV10": [4.1, 4.1, 4.0], "rev-vdW-DF2": [4.1, 3.9, 3.1], "optB88-vdW": [4.0, 4.1, 3.8], "spread": [0.1, 0.2, 0.9]}}]}}, "run_times": ["annealing of the layer with the learned potential PET-MAD and D3(BJ), 2 runs (145 to 160 atoms): 770 to 783 s each on 16 vCPUs (Intel Xeon).", "search for the precursor's poses on the layer with the learned potential PET-MAD and D3(BJ), 2 runs (183 to 198 atoms): 960 to 1,107 s each on 16 vCPUs (AMD EPYC).", "search for the precursor's reaction in the layer with the learned potential PET-MAD and D3(BJ), 4 runs (183 to 198 atoms): 2,520 to 3,979 s each on 16 vCPUs (AMD EPYC, Intel Xeon).", "r²SCAN+rVV10 relaxation of a molecule in the DFT code, with the learned potential PET-MAD choosing the steps, 2 runs (37 to 38 atoms): 99 to 208 s each on 16 vCPUs (AMD EPYC, Intel Xeon).", "r²SCAN+rVV10 single point of a molecule in the DFT code, with a search for lower electronic states, 2 runs (37 to 38 atoms): 47 to 65 s each on 16 vCPUs (AMD EPYC).", "r²SCAN+rVV10 relaxation, with the learned potential PET-MAD choosing the steps, 24 runs (145 to 198 atoms): 121 to 1,662 s each on 16 vCPUs (AMD EPYC, Intel Xeon).", "anneals by molecular dynamics, and relaxations with a learned potential, and not DFT, 9 runs (183 to 198 atoms): 145 to 277 s each on one shared H100.", "r²SCAN+rVV10 single point, with a search for lower electronic states, 14 runs (145 to 198 atoms): 1,741 to 5,735 s each on 16 vCPUs (AMD EPYC, Intel Xeon).", "r²SCAN+rVV10 search for a saddle in the DFT code, with the learned potential PET-MAD choosing the steps, 8 runs (183 to 198 atoms): 602 to 4,861 s each on 16 vCPUs (AMD EPYC, Intel Xeon).", "rev-vdW-DF2 single point, with a search for lower electronic states, 14 runs (145 to 198 atoms): 816 to 4,347 s each on 16 vCPUs (AMD EPYC, Intel Xeon).", "optB88-vdW single point, with a search for lower electronic states, 14 runs (145 to 198 atoms): 784 to 3,424 s each on 16 vCPUs (AMD EPYC, Intel Xeon).", "rev-vdW-DF2 single point of a molecule in the DFT code, with a search for lower electronic states, 2 runs (37 to 38 atoms): 27 to 35 s each on 16 vCPUs (AMD EPYC).", "optB88-vdW single point of a molecule in the DFT code, with a search for lower electronic states, 2 runs (37 to 38 atoms): 25 to 53 s each on 16 vCPUs (AMD EPYC, Intel Xeon)."]}